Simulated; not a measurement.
{"series": "CHCHCHCHCH*, on the clean faces of conductors", "what_changes": "the face", "about": "These values are gathered from the members' own records, and the series may have further members that aren't given here. A pair of members is compared in the methods that have both. The methods disagree on it if two put it in opposite orders, each by more than any stated margin, and it's otherwise too close to tell if one is within that margin. Signs are counted likewise. A percentage is null where the mean size is within the margin. Agreement between methods doesn't show that they're right.", "quantities": [{"quantity": "the energy of 5 CH4(g) → CHCHCHCHCH* + 7.5 H2(g), in eV", "methods_and_checks": ["Plane-wave PAW DFT. rev-vdW-DF2 made the structures and vibrations, from starts that learned potentials proposed, and r²SCAN+rVV10, optB88-vdW and RPBE are single points on those structures. optB88-vdW is close kin to rev-vdW-DF2, so their agreement shows little, and RPBE has no dispersion, so it binds large fragments too weakly. A star marks what is adsorbed. Each fragment is alone in its cell on a clean face, where a film that grows is crowded and rough. Energies are electronic, with no zero-point energy unless they say so. Against 9 binding energies of H, O and small molecules on Ru, Rh and Ir, derived from measurements, the mean absolute error was 0.33 eV (29% of the mean size) in rev-vdW-DF2, 0.49 (43%) in r²SCAN+rVV10, 0.33 (29%) in optB88-vdW and 0.29 (25%) in RPBE. In rev-vdW-DF2, all of them were too strong. RPBE's error is mostly that of NH₃ and two alkanes, which it binds too weakly or not at all. In rev-vdW-DF2, 7 differences between them of over 0.2 eV (0.61 on average) were 25% off, and 100% had the right sign. So rev-vdW-DF2 missed our pass mark (0.2 eV and 25%, with differences under 50% off and 85% right in sign). Trends between faces are barely tested. No measured case had a halogen, a precursor or a large ligand, or was on Mo or a compound."], "members": [{"member": "C49-TiSi₂(021)", "rev-vdW-DF2": 5.07, "r²SCAN+rVV10": 5.76, "optB88-vdW": 5.11, "RPBE": 6.94}, {"member": "Co(0001)", "rev-vdW-DF2": 4.51, "r²SCAN+rVV10": 5.12, "optB88-vdW": 4.73, "RPBE": 6.73}, {"member": "CoSi(100)", "rev-vdW-DF2": 5.03, "r²SCAN+rVV10": 5.57, "optB88-vdW": 5.03, "RPBE": 6.73}, {"member": "CoSi₂(110)", "rev-vdW-DF2": 4.92, "r²SCAN+rVV10": 5.37, "optB88-vdW": 4.91, "RPBE": 6.53}, {"member": "CoSi₂(111)", "rev-vdW-DF2": 5.33, "r²SCAN+rVV10": 5.73, "optB88-vdW": 5.37, "RPBE": 6.99}, {"member": "Cu(111)", "rev-vdW-DF2": 6.7, "r²SCAN+rVV10": 6.88, "optB88-vdW": 6.77, "RPBE": 8.57}, {"member": "Ir(100)", "note": "In DFT 2 of its 6 starts didn't stay whole, and the lowest of those became CHCHCCHCH* + H*, so this minimum may be a high and short-lived one, whose energy is no guide to how strongly the face binds it.", "rev-vdW-DF2": 3.21, "r²SCAN+rVV10": 3.55, "optB88-vdW": 3.37, "RPBE": 5.18}, {"member": "Ir(111)", "rev-vdW-DF2": 3.77, "r²SCAN+rVV10": 4.14, "optB88-vdW": 3.95, "RPBE": 5.81}, {"member": "MnP-type RhSi(011)", "rev-vdW-DF2": 5.45, "r²SCAN+rVV10": 5.97, "optB88-vdW": 5.47, "RPBE": 7.24}, {"member": "Mo(110)", "rev-vdW-DF2": 2.97, "r²SCAN+rVV10": 3.42, "optB88-vdW": 3.1, "RPBE": 4.87}, {"member": "Mo₅Si₃(110)", "rev-vdW-DF2": 4.84, "r²SCAN+rVV10": 5.56, "optB88-vdW": 4.87, "RPBE": 6.73}, {"member": "NbSi₂(10-12)", "rev-vdW-DF2": 4.77, "r²SCAN+rVV10": 5.46, "optB88-vdW": 4.82, "RPBE": 6.61}, {"member": "Ni(111)", "rev-vdW-DF2": 4.68, "r²SCAN+rVV10": 5.28, "optB88-vdW": 4.86, "RPBE": 6.82}, {"member": "NiAl(100)", "rev-vdW-DF2": 3.85, "r²SCAN+rVV10": 4.45, "optB88-vdW": 3.7, "RPBE": 5.43}, {"member": "NiSi(010)", "note": "It moves an atom of the slab by 1.09 Å, so it doesn't simply lie on the face as that was cut.", "rev-vdW-DF2": 4.58, "r²SCAN+rVV10": 5.04, "optB88-vdW": 4.55, "RPBE": 6.32}, {"member": "NiSi(111)", "rev-vdW-DF2": 4.73, "r²SCAN+rVV10": 5.11, "optB88-vdW": 4.72, "RPBE": 6.41}, {"member": "NiSi₂(111)", "rev-vdW-DF2": 5.63, "r²SCAN+rVV10": 6.15, "optB88-vdW": 5.49, "RPBE": 7.04}, {"member": "Ni₂Al₃(10-11)", "rev-vdW-DF2": 4.51, "r²SCAN+rVV10": 5.1, "optB88-vdW": 4.35, "RPBE": 6.05}, {"member": "Pt(111)", "rev-vdW-DF2": 4.28, "r²SCAN+rVV10": 4.52, "optB88-vdW": 4.47, "RPBE": 6.38}, {"member": "PtSi(011)", "rev-vdW-DF2": 5.09, "r²SCAN+rVV10": 5.51, "optB88-vdW": 4.97, "RPBE": 6.46}, {"member": "Rh(100)", "rev-vdW-DF2": 3.69, "r²SCAN+rVV10": 3.97, "optB88-vdW": 3.84, "RPBE": 5.77}, {"member": "Rh(111)", "rev-vdW-DF2": 3.96, "r²SCAN+rVV10": 4.32, "optB88-vdW": 4.13, "RPBE": 6.01}, {"member": "RhAl(110)", "rev-vdW-DF2": 5.84, "r²SCAN+rVV10": 6.4, "optB88-vdW": 5.88, "RPBE": 7.7}, {"member": "Ru(0001)", "rev-vdW-DF2": 3.45, "r²SCAN+rVV10": 3.78, "optB88-vdW": 3.71, "RPBE": 5.54}, {"member": "Ru(10-11)", "rev-vdW-DF2": 3.21, "r²SCAN+rVV10": 3.52, "optB88-vdW": 3.48, "RPBE": 5.28}, {"member": "TaSi₂(10-12)", "rev-vdW-DF2": 4.92, "r²SCAN+rVV10": 5.58, "optB88-vdW": 4.97, "RPBE": 6.77}, {"member": "TiN(100)", "rev-vdW-DF2": 7.02, "r²SCAN+rVV10": 7.41, "optB88-vdW": 6.72, "RPBE": 8.41}, {"member": "W(110)", "rev-vdW-DF2": 2.77, "r²SCAN+rVV10": 3.02, "optB88-vdW": 3.04, "RPBE": 4.72}, {"member": "hexagonal MoSi₂(10-11)", "rev-vdW-DF2": 4.82, "r²SCAN+rVV10": 5.36, "optB88-vdW": 4.77, "RPBE": 6.45}, {"member": "δ-Ni₂Si(100)", "rev-vdW-DF2": 5.35, "r²SCAN+rVV10": 5.98, "optB88-vdW": 5.43, "RPBE": 7.08}, {"member": "θ-CuAl₂(001)", "rev-vdW-DF2": 5.06, "r²SCAN+rVV10": 5.61, "optB88-vdW": 4.92, "RPBE": 6.56}], "agreement": {"margin": 0.05, "all methods but RPBE": {"on_each_member's_sign": {"agree": 31, "disagree": 0}, "on_each_pair's_order": {"agree": 419, "disagree": 11, "too_close_to_tell": 35}}, "all methods": {"on_each_member's_sign": {"agree": 31, "disagree": 0}, "on_each_pair's_order": {"agree": 398, "disagree": 32, "too_close_to_tell": 35}}, "r²SCAN+rVV10 against rev-vdW-DF2": {"on_each_member's_sign": {"agree": 31, "disagree": 0}, "on_each_pair's_order": {"agree": 433, "disagree": 7, "too_close_to_tell": 25}, "mean_difference": 0.472, "mean_absolute_difference_as_percent_of_the_mean_size": 10.2, "mean_absolute_difference_in_changes_between_members_as_percent_of_their_mean_size": 15.3}, "optB88-vdW against rev-vdW-DF2": {"on_each_member's_sign": {"agree": 31, "disagree": 0}, "on_each_pair's_order": {"agree": 430, "disagree": 6, "too_close_to_tell": 29}, "mean_difference": 0.0481, "mean_absolute_difference_as_percent_of_the_mean_size": 2.6, "mean_absolute_difference_in_changes_between_members_as_percent_of_their_mean_size": 14.5}, "RPBE against rev-vdW-DF2": {"on_each_member's_sign": {"agree": 31, "disagree": 0}, "on_each_pair's_order": {"agree": 404, "disagree": 30, "too_close_to_tell": 31}, "mean_difference": 1.81, "mean_absolute_difference_as_percent_of_the_mean_size": 39.0, "mean_absolute_difference_in_changes_between_members_as_percent_of_their_mean_size": 24.4}}}]}